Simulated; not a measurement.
{"formula": "La3AgIn2", "space_group": "P4/mmm", "property": "magnetic ordering temperature, exchange couplings and magnons", "method": {"name": "r²SCAN linear response, with a classical Monte Carlo", "program": "The DFT code and UppASD 6.0.2"}, "notes": ["The spins are turned slightly, with all the electrons free to relax, and the energy is mapped on E = −Σ J e·e over pairs of unit vectors, so a positive J favours parallel spins.", "The Curie–Weiss temperature is much rougher than an ordering temperature, and can have the wrong sign where couplings compete.", "A coupling's neighbours are the number of such pairs that an atom of its first site has, on average.", "An element's sites are numbered as they come in the structure."], "caution": "Some of these results are doubtful; see the notes after them.", "structure": {"cell": {"a": 3.76, "c": 12.664}, "sites": [["La", "1a", 0, 0, 0], ["La", "2g", 0, 0, 0.3435], ["Ag", "1d", 0.5, 0.5, 0.5], ["In", "2h", 0.5, 0.5, 0.1747]], "relaxed_in": "r²SCAN", "starting_structure": "a calculated one from the Alexandria database"}, "values": {"curie_temperature_K": 76, "mean_field_temperature_K": 94, "curie_weiss_temperature_K": 84, "model_keeps_the_order": true, "magnon_bandwidth_meV": 298, "mean_spins_with_what_they_induce_μB": {"La1": 0.14, "La2": 0.3}, "chief_couplings": [{"pair": "La1–La1", "distance_Å": 3.76, "neighbours": 4, "spins": "parallel", "J_meV": 1.24}, {"pair": "La2–La2", "distance_Å": 3.76, "neighbours": 4, "spins": "parallel", "J_meV": 3.88}, {"pair": "La2–La2", "distance_Å": 3.96, "neighbours": 1, "spins": "parallel", "J_meV": 1.02}, {"pair": "La2–La2", "distance_Å": 5.32, "neighbours": 4, "spins": "parallel", "J_meV": -0.53}, {"pair": "La2–La2", "distance_Å": 8.7, "neighbours": 1, "spins": "parallel", "J_meV": 1.46}, {"pair": "La1–La2", "distance_Å": 4.35, "neighbours": 2, "spins": "opposed", "J_meV": 1.38}, {"pair": "La1–La2", "distance_Å": 5.75, "neighbours": 8, "spins": "opposed", "J_meV": -0.4}, {"pair": "La1–La2", "distance_Å": 6.87, "neighbours": 8, "spins": "opposed", "J_meV": -0.61}]}, "ground_state": {"method": "r²SCAN", "program": "dft", "energy_above_hull_meV_per_atom": 19, "magnetic_order": "ferromagnetic", "kind_of_order_is_decided_in_this_method": false}, "notes_on_the_results": {"notes": ["No d or f shell in it has a moment of over 0.25 μB, so the model takes the atoms with the largest moments for its spins. Such moments needn't act as rigid spins, so its temperatures may be far off.", "In this calculation it is a metal.", "All of one atom's couplings add up to: La1 +6.30, La2 +25.0 meV. In such a sum each counts as positive where it favours this order. The model fades them out between 12 and 24 Å, and each sum is of the faded ones, though the chief couplings are given whole. Couplings that aren't listed change these sums markedly. In the model, parallel spins lie 0.93 meV per spin above this order, with the structure held.", "In the model this order is stable against every small turn, so no spiral, canting or other order lies lower.", "Moments this small change their size as they turn, which the model leaves out, so the temperatures may be wrong by a factor of two or more. Couplings that oppose this order cancel 31% of those that favour it. The Monte Carlo's figure is sensitive to errors in that share. In a ferrimagnet the Curie–Weiss temperature describes only the susceptibility far above the transition, and says little about the transition itself.", "The magnons are from linear spin-wave theory without anisotropy, and the stiffness D of ħω = Dq² is 1370 meV Å², the geometric mean of three principal values that run from 980 to 1600. That is an exchange stiffness A of 1.4 pJ/m. But the long waves depend too much on distant couplings for that to be given as a value. The higher magnons would be broadened by the electrons' spin flips. The model holds these small moments at a fixed size, so its magnons may be far off.", "The response is on a k-mesh of 676 points, with a smearing of 0.1 eV.", "A metal's distant couplings converge slowly. In our test on 142 metals of up to 16 atoms, by the force theorem, a k-mesh 1.5 times as fine, with the couplings faded out by 36 Å, changed the mean-field temperature by a median 1%. It changed those stiffnesses and magnon speeds that we would give as values by a median 3%, and one in ten by over 14%, and it reversed the order's stability against small turns in 9 of the metals.", "The remaining notes are on the crystal's structure and ground state.", "The magnetic order is undecided, since a rougher run with opposed spins, which are slight within the atomic spheres, ended near or below parallel spins and wasn't followed up. DFT often gives a metal weak moments that the real one lacks, so this one's may not be real."]}, "run_times": {"this_property": ["r²SCAN single point (6 atoms, 100 k-points, spin-polarised, light settings): 13 s on 4 vCPUs (AMD EPYC).", "r²SCAN single point with exchange couplings (6 atoms, 676 k-points, spin-polarised): 13 min on 8 vCPUs (Intel Xeon).", "UppASD, classical Heisenberg Monte Carlo temperature scan with the model's ground state and spin waves (3 spins and 1,463 couplings per cell, supercells of some thousands of spins): 7.7 min on 2 vCPUs (AMD EPYC).", "Together these used 2.0 vCPU-hours."]}}